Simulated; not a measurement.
{"formula": "NpP2S6", "space_group": "P4_2/m", "property": "band gap", "method": {"name": "HSE06, without phonons or spin–orbit coupling", "program": "dft", "known_error": "We have no test on such magnets, and in our tests on four magnetic dioxides of actinides HSE06 missed the measured gap by 0.3 eV on average."}, "notes": ["Whether the gap is direct is judged in the zone of the magnetic cell, which is twice as large as the crystal's primitive cell and folds its bands.", "Spin–orbit coupling, which is left out, splits a partly filled f shell, and may change this gap markedly.", "The remaining notes are on the crystal's structure and ground state.", "A partly filled 5f shell has several states in r²SCAN, and a calculation can end in one that is up to 0.1 eV per atom above the lowest, with another gap and another ranking of the magnetic orders.", "The ground state's moments on neptunium are the spins alone, without the orbital moments that spin–orbit coupling brings. The real moments on neptunium, and their order, may be quite different, or they may vanish.", "r²SCAN puts the filled 5f levels of neptunium too high and the empty ones too low, so the real gap may be much wider than r²SCAN's.", "r²SCAN+rVV10 can choose the wrong magnetic order, or give one to a crystal that really has none."], "caution": "The crystal's structure or ground state is in some doubt; see the notes after the results.", "values": {"band_gap_eV": 1.81, "gap_type": "direct", "least_direct_gap_eV": 1.81, "band_gap_with_spin_orbit_eV": null}, "structure": {"cell": {"a": 6.828, "c": 9.735}, "sites": [["Np", "2e", 0, 0, 0.25], ["P", "4j", 0.0606, 0.3472, 0], ["S", "4j", 0.1812, 0.8282, 0], ["S", "8k", 0.2188, 0.3184, 0.1731]], "relaxed_in": "r²SCAN+rVV10", "starting_structure": "a guess, made by putting other elements into another crystal's structure, and relaxing or resizing it with learned potentials"}, "ground_state": {"method": "r²SCAN+rVV10", "program": "dft", "energy_above_hull_meV_per_atom": 10, "band_gap_eV": 0.8, "band_gap_with_spin_orbit_eV": 0.75, "magnetic_order": "antiferromagnetic"}, "notes_on_the_results": {"notes": ["HSE06 with spin–orbit coupling isn't set up here for magnets. The change that the coupling makes in r²SCAN+rVV10 would leave a gap of 1.76 eV, but what it does to this partly filled shell there needn't hold in HSE06.", "The remaining notes are on the crystal's structure and ground state.", "In its magnetic order, a distortion strains the crystal by up to 2.3% and shifts atoms by up to 0.07 Å, which is averaged out in the structure that is given."]}, "run_times": {"this_property": ["HSE06 single point with band energies, 2 runs (36 atoms, 12 k-points, bands at 6 k-points, spin-polarised): 17 to 20 min each on 32 vCPUs (Intel Xeon).", "PBEsol+U single point, 2 runs (36 atoms, 4 k-points, spin-polarised): 45 to 99 s each on 4 vCPUs (Intel Xeon).", "PBEsol+U search for the lowest filling of the orbitals (36 atoms, 4 k-points, spin-polarised, light settings): 5.8 min on 4 vCPUs (Intel Xeon).", "Together these used 20 vCPU-hours."]}}